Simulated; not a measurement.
{"formula": "C32H30Cl4N4O4", "space_group": "P-1", "property": "refractive index and optical absorption", "method": {"name": "r²SCAN+rVV10 by independent particles, moved to HSE06's gap, without excitons, local fields, phonons or spin–orbit coupling", "program": "dft", "known_error": "In our tests on three crystals of molecules or rare-gas atoms the refractive index was 6 to 9% too high, partly because their relaxed cells are denser than the measured ones."}, "notes": ["Local fields, which are strong in a molecule or a molecular ion, would lower the index most along its bonds, and can halve the birefringence, though they hardly changed a carbonate's.", "The onsets rest on HSE06's gap, which is too narrow in such crystals, and leave out excitons, which lower a real edge and so take back much of that error, or reverse it. In our two tests, that gap lay 0.3 and 0.4 eV above the measured edge of absorption.", "Coordinates of k are in the reciprocal axes of the conventional cell.", "The remaining notes are on the crystal's structure and ground state.", "In a crystal of molecules, the gap in r²SCAN+rVV10 was typically 35 to 45% narrower than by G₀W₀ in our tests."], "values": {"refractive_index_at_long_wavelengths": 1.72, "electronic_permittivity": 2.97, "refractive_index_at_589_nm": 1.76, "refractive_index_at_589_nm_by_polarisation": {"at 34° from b": 1.65, "at 32° from a": 1.79, "at 7° from c": 1.83}, "birefringence_at_long_wavelengths": 0.168, "birefringence_at_589_nm": 0.187, "abbe_number": 28, "onset_of_direct_absorption_at_1_per_μm_eV": 5.03, "onset_above_band_gap_eV": 0.3, "onset_of_direct_absorption_at_10_per_μm_eV": 5.2, "direct_absorption_at_589_nm_per_μm": 0, "efficiency_of_an_ideal_solar_cell_0.5_μm_thick_by_direct_absorption_percent": 0.0}, "structure": {"cell": {"a": 7.347, "b": 7.867, "c": 14.016, "alpha": 103.89, "beta": 100.71, "gamma": 91.28}, "sites": [["C", "2i", 0.0313, 0.2486, 0.4212], ["C", "2i", 0.0355, 0.7439, 0.388], ["C", "2i", 0.0767, 0.7426, 0.2867], ["C", "2i", 0.1314, 0.2029, 0.585], ["C", "2i", 0.1656, 0.1967, 0.4902], ["C", "2i", 0.1353, 0.6951, 0.5541], ["C", "2i", 0.1553, 0.6741, 0.0032], ["C", "2i", 0.1667, 0.6933, 0.4593], ["C", "2i", 0.2013, 0.8966, 0.8562], ["C", "2i", 0.2235, 0.965, 0.9663], ["C", "2i", 0.2821, 0.1195, 0.1252], ["C", "2i", 0.2791, 0.1317, 0.0268], ["C", "2i", 0.3277, 0.2588, 0.2206], ["C", "2i", 0.3322, 0.5809, 0.001], ["C", "2i", 0.3792, 0.4957, 0.9104], ["C", "2i", 0.4543, 0.5844, 0.0905], ["H", "2i", 0.057, 0.2436, 0.3471], ["H", "2i", 0.0604, 0.6342, 0.9309], ["H", "2i", 0.0913, 0.7915, 0.8266], ["H", "2i", 0.0859, 0.6468, 0.0609], ["H", "2i", 0.1819, 0.8984, 0.2143], ["H", "2i", 0.1679, 0.0017, 0.819], ["H", "2i", 0.2197, 0.352, 0.227], ["H", "2i", 0.2407, 0.6542, 0.6074], ["H", "2i", 0.2944, 0.1501, 0.4706], ["H", "2i", 0.2834, 0.4902, 0.8406], ["H", "2i", 0.3123, 0.246, 0.002], ["H", "2i", 0.3302, 0.8448, 0.8369], ["H", "2i", 0.346, 0.2018, 0.2852], ["H", "2i", 0.4182, 0.6495, 0.1613], ["H", "2i", 0.4552, 0.3363, 0.2244], ["O", "2i", 0.0415, 0.6124, 0.2167], ["O", "2i", 0.1535, 0.8926, 0.2848], ["N", "2i", 0.1938, 0.8634, 0.0279], ["N", "2i", 0.2313, 0.9549, 0.1249], ["Cl", "2i", 0.2997, 0.141, 0.6724], ["Cl", "2i", 0.3759, 0.6277, 0.4281]], "relaxed_in": "r²SCAN+rVV10", "starting_structure": "a measured one from the Crystallography Open Database"}, "ground_state": {"method": "r²SCAN+rVV10", "program": "dft", "energy_above_hull_meV_per_atom": 269, "magnetic_order": "none"}, "notes_on_the_results": {"notes": ["Every transition is moved up by 0.79 eV, which makes the least direct gap 4.95 eV, as in HSE06. The band gap in HSE06 is 4.73 eV, and without phonons nothing is absorbed between the two.", "The transition across r²SCAN+rVV10's least direct gap, at the zone-boundary point k = (0.5, 0.5, −0.5), is weak: its Kane energy 2|p|²/m is 0.04 eV, as a mean over polarisations. The first transition at that point whose mean Kane energy is 1 eV or more lies 0.67 eV higher.", "Some polarisation reaches 1 per μm at 4.97 eV, and at 5.18 eV all of them do, a spread of 0.21 eV. The first polarisation lies at 39° from b and the last at 52° from c, 82° apart.", "Up to 12 eV, the mean ε₂, smoothed by 0.1 eV, has peaks of 4.2 at 5.8 eV, 2.1 at 7.7 eV and 2.6 at 11.2 eV."]}, "run_times": {"this_property": ["HSE06 single point with band energies (74 atoms, 9 k-points, bands at 7 k-points): 28 s on 32 vCPUs (Intel Xeon).", "r²SCAN+rVV10 single point with independent-particle optics (74 atoms, 24 k-points, 298 bands, k·p interpolation between the k-points): 70 s on 16 vCPUs (Intel Xeon).", "r²SCAN+rVV10 single point with independent-particle optics (74 atoms, 24 k-points, 1 k-point for the optics, 113 empty bands): 41 s on 16 vCPUs (Intel Xeon).", "Together these used 45 vCPU-minutes."]}}